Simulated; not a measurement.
{"formula": "Sr2NiPt", "space_group": "R3m", "property": "Bader charges", "method": {"name": "r²SCAN+rVV10, with Bader's analysis of the density", "program": "our DFT code", "known_error": "In our tests on over 100 crystals, our DFT code's and VASP's mean charges of an element differed by 0.01 e in the median, and by about 0.3 e at most, in perchlorates, where our DFT code's match a calculation with all the electrons."}, "notes": ["A Bader charge is not an oxidation state: in a salt it's usually smaller, and in an alloy it also counts how the atoms share the space.", "Our own script averages the atoms' charges, and gives any maximum of the density on a bond between two like atoms of a non-metal or metalloid to those atoms.", "Electrons between the atoms, as in an electride, count as an atom's unless the density has a maximum there.", "The values leave out spin–orbit coupling."], "caution": "The crystal's structure or ground state is in some doubt; see the notes after the results.", "values": {"mean_charges_e": {"Sr": 0.94, "Ni": -0.41, "Pt": -1.47}, "mean_basin_volumes_Å3": {"Sr": 34.7, "Ni": 20.3, "Pt": 31.5}}, "structure": {"cell": {"a": 4.217, "c": 23.62}, "sites": [["Sr", "3a", 0, 0, 0], ["Sr", "3a", 0, 0, 0.1687], ["Ni", "3a", 0, 0, 0.4175], ["Pt", "3a", 0, 0, 0.7511]], "relaxed_in": "r²SCAN+rVV10", "starting_structure": "a calculated one from the Alexandria database"}, "ground_state": {"method": "r²SCAN+rVV10", "program": "our DFT code", "energy_above_hull_meV_per_atom": 56, "magnetic_order": "antiferromagnetic", "kind_of_order_is_decided_in_this_method": false}, "notes_on_the_results": {"notes": ["The remaining notes are on the crystal's structure and ground state.", "The magnetic order is undecided, since the lowest states are too close to rank with confidence. DFT often gives a metal weak moments that the real one lacks, so this one's may not be real."]}, "run_times": {"this_property": ["Our DFT code, r²SCAN+rVV10 single point with Bader charges (8 atoms, 1,024 k-points, spin-polarised): 84 s on 16 vCPUs (AMD EPYC)."]}}